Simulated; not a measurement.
{"formula": "BaCaMg2Sn2", "space_group": "P-3m1", "property": "electric field gradients and quadrupole couplings", "method": {"name": "r²SCAN", "program": "dft", "known_error": "In our tests on 74 crystals, 83 quadrupole couplings of various elements lay typically 10% from the measured ones, and within 25% four times in five, though small ones can be far off."}, "notes": ["The gradients are for atoms at rest. Vzz is the tensor's principal value of largest size. A coupling is the size of eQVzz/h, for the isotope's tabulated quadrupole moment Q (Stone, IAEA, INDC(NDS)-0833, 2021).", "Spin–orbit coupling is left out, which can move the gradients at and beside Sn. In our tests it moved some heavy elements' by next to nothing, and Bi's in Bi₂Se₃ by over half."], "caution": "Some of these results are doubtful; see the notes after them.", "values": {"sites": {"Ba": {"Vzz_1e21_V_per_m2": -2.12, "asymmetry": 0.0, "isotope": "137Ba", "quadrupole_coupling_size_MHz": 12.1, "highest_NQR_line_MHz": 6.06}, "Ca": {"Vzz_1e21_V_per_m2": 0.05, "asymmetry": 0.0, "isotope": "43Ca", "quadrupole_coupling_size_MHz": 0.049, "highest_NQR_line_MHz": 0.01}, "Mg": {"Vzz_1e21_V_per_m2": 1.53, "asymmetry": 0.0, "Vzz_axis": "along c", "isotope": "25Mg", "quadrupole_coupling_size_MHz": 7.36, "highest_NQR_line_MHz": 2.21}, "Sn": {"Vzz_1e21_V_per_m2": 0.86, "asymmetry": 0.0}}}, "structure": {"cell": {"a": 4.988, "c": 8.431}, "sites": [["Ba", "1a", 0, 0, 0], ["Ca", "1b", 0, 0, 0.5], ["Mg", "2d", "1/3", "2/3", 0.3276], ["Sn", "2d", "1/3", "2/3", 0.7213]], "relaxed_in": "r²SCAN", "starting_structure": "a calculated one from the Alexandria database"}, "ground_state": {"method": "r²SCAN", "program": "dft", "energy_above_hull_meV_per_atom": 36, "magnetic_order": "none"}, "notes_on_the_results": {"notes": ["At Ba, Ca and Sn, a coarser mesh of k-points may change the gradient by up to a quarter, or by 0.04 × 10²¹ V/m² where it is small."]}, "run_times": {"this_property": ["r²SCAN single point with electric field gradients (6 atoms, 2,890 k-points): 13 s on 16 vCPUs (AMD EPYC).", "r²SCAN single point with electric field gradients (6 atoms, 1,352 k-points): 23 s on 4 vCPUs (AMD EPYC).", "Together these used 5.0 vCPU-minutes."]}}